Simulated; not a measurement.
{"material": "amorphous W₆₀B₂₀N₂₀", "nominal_atomic_percent": {"B": 20, "N": 20, "W": 60}, "how_its_cells_were_made": "The learned potential PET-MAD-S 1.6 cooled 6 melts of about 100 atoms (starting temperature 4500 K) at 120 K/ps, with its pressure corrected to DFT's, to 45% of their starting temperature, and then to 300 K in a few ps. VASP, in r²SCAN at one k-point, without spin, then relaxed each glass's atoms and volume at 0 K. Springs keep nitrogen atoms from pairing while a cell is hot, so a real melt might lose that nitrogen as gas. So fast a quench leaves more disorder than a real glass has, and the composition may really crystallise or unmix.", "cell": "Number 5 of 6. One cell's values scatter about the glass's.", "atoms_in_the_cell": {"B": 20, "N": 20, "W": 60}, "structure": {"method": "A learned potential's quench, relaxed in r²SCAN by VASP.", "cubic_cell_side_angstrom": 10.778, "positions_angstrom": {"B": [[2.46, 9.11, 7.4], [0.92, 9.95, 0.03], [5.71, 5.88, 9.62], [2.48, 5.15, 3.4], [0.22, 5.96, 0.81], [0.97, 10.1, 3.6], [9.97, 2.02, 9.72], [8.49, 8.76, 9.27], [8.97, 2.19, 4.08], [5.31, 5.8, 7.87], [0.79, 2.44, 6.38], [0.39, 3.29, 9.67], [2.37, 10.62, 8.16], [9.54, 1.02, 8.19], [5.63, 1.46, 9.72], [1.16, 6.45, 10.08], [10.76, 7.64, 5.73], [2.7, 5.96, 6.91], [8.66, 8.89, 0.4], [6.01, 9.67, 6.98]], "N": [[6.99, 2.93, 7.76], [5.72, 9.27, 1.13], [5.78, 3.98, 5.24], [8.59, 10.27, 3.17], [2.73, 1.94, 0.59], [6.95, 6.99, 4.37], [9.44, 5.36, 7.65], [4.98, 0.27, 10.15], [3.59, 10.72, 1.78], [3.75, 2.51, 3.32], [0.55, 3.02, 1.9], [3.97, 8.31, 4.99], [2.75, 4.67, 0.23], [6.2, 9.61, 4.05], [6.44, 1.46, 2.99], [8.36, 4.84, 4.98], [6.07, 2.61, 10.48], [1.06, 5.6, 8.89], [6.2, 4.38, 2.05], [3.67, 7.86, 1.89]], "W": [[4.81, 7.71, 0.2], [1.18, 7.23, 7.65], [7.61, 6.99, 10.43], [9.71, 3.36, 7.8], [1.55, 4.14, 7.56], [4.14, 7.6, 6.86], [9.55, 10.65, 10.08], [2.7, 3.07, 9.74], [9.71, 9.49, 4.87], [8.33, 1.33, 2.07], [3.26, 5.73, 9.11], [2.21, 9.28, 1.76], [7.69, 3.15, 5.82], [1.96, 8.71, 5.16], [10.27, 3.95, 5.23], [10.15, 9.84, 1.92], [7.44, 0.52, 4.68], [5.43, 10.65, 2.61], [6.66, 6.31, 2.59], [5.22, 2.1, 4.73], [2.93, 0.63, 3.58], [1.61, 0.37, 5.81], [0.26, 1.55, 3.39], [9.09, 6.62, 4.51], [7.47, 4.99, 8.3], [0.63, 1.43, 0.55], [4.68, 5.01, 0.7], [4.6, 10.24, 5.38], [2.29, 3.16, 4.76], [0.54, 7.65, 3.22], [7.17, 8.6, 5.48], [0.14, 9.69, 7.52], [6.44, 5.79, 5.89], [3.71, 6.93, 3.61], [9.68, 3.57, 0.74], [0.94, 1.42, 8.44], [2.42, 8.48, 9.65], [7.42, 8.9, 2.15], [3.52, 1.78, 7.25], [9.21, 6.81, 1.69], [8.31, 4.17, 2.96], [10.53, 8.1, 10.31], [7.8, 2.0, 9.46], [4.07, 4.5, 6.37], [1.38, 5.86, 5.15], [5.16, 3.67, 8.84], [0.28, 4.8, 2.84], [6.01, 1.18, 7.33], [6.46, 7.81, 8.21], [6.77, 9.95, 10.33], [2.58, 3.36, 1.96], [7.24, 4.24, 0.26], [9.81, 5.43, 9.73], [4.63, 4.48, 3.46], [9.04, 7.32, 7.46], [9.73, 1.22, 6.03], [8.17, 10.17, 7.52], [2.35, 6.39, 1.25], [2.98, 0.21, 10.48], [4.49, 9.87, 8.47]]}}, "density": {"method": "The volume that VASP's r²SCAN gave after the learned potential's quench.", "known_error": "Against 31 measured amorphous metals it was 3% high on average, and its root-mean-square error in a change was 9%.", "g_per_cm3": 15.3}, "resistivity": {"method": "Calculated by the Kubo–Greenwood formula, in r²SCAN without spin, by our plane-wave PAW DFT code, at 500 eV on a shifted 3×3×3 mesh. The formula's delta function is broadened to a half-width of 0.1 eV at 1/e of its height. The conductivity is averaged over the axes. The structure is VASP's relaxed one, with no thermal motion, so the temperature enters only by the Fermi function. Spin–orbit coupling, localisation beyond the cell, and a real sample's impurities, voids and surfaces are left out.", "known_error": "It narrowly missed our bar on 93 measured amorphous metals with under 40% of Mn, Fe and Co. It was about 10% low on average, and the root-mean-square error of the logarithm was 26% (32% among films), against 53% for one constant. By a split made afterwards, the 71 that are based on transition metals give 21% against 28%, with 83% of clearly different pairs in the right order, where our bar is 85%. All ten that measure over 300 µΩ cm came out at 0.4 to 0.7 of that. Only one of the 93 held nitrogen, and none was a boride or phosphide of an early transition metal.", "cautions": ["Some of these results are doubtful; see the notes after them."], "at_300_k_microohm_cm": 200.0, "at_other_broadenings_microohm_cm": {"0.05 eV": 222.0, "0.2 eV": 191.0, "0.4 eV": 186.0}, "notes_on_the_results": {"cautions": ["In this cell, the program found no broadening at which the conductivity is level at 300 K.", "Among the checked alloys that were calculated at 100 to 200 µΩ cm, one constant did as well as this method (22%), so a small difference from another such alloy may not be real."]}}, "density_of_states": {"method": "Our sums over the same levels, in r²SCAN without spin, by our plane-wave PAW DFT code, each broadened by exp(−x²/s²) with s = 0.15 eV, and counting both spins.", "known_error": "It wasn't checked against measurements. A measured Sommerfeld coefficient is larger than the bare one, by the electrons' coupling to vibrations and spins.", "at_the_fermi_level_per_ev_and_atom": 0.42}, "run_times": ["r²SCAN ground state and Kubo–Greenwood sums in our DFT code (100 atoms): 152 s on 16 vCPUs (AMD EPYC)."]}